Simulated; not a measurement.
{"formula": "Cr2SiO4", "space_group": "Fddd", "property": "relaxed structure and ground state", "method": {"name": "LDA", "program": "dft", "in_general": "The crystal is relaxed with density functional theory in a plane-wave PAW code, using LDA, the local density approximation, with spin. DFT starts from a learned potential's guess (PET-MAD or PET-OMat) where that lies near the starting structure, and from the starting structure too where the guess goes far. A few collinear magnetic orders are tried wherever a moment survives, and the relaxation keeps the starting symmetry unless such an order lowers it. All this is at 0 K, for perfectly ordered crystals, without zero-point energy, spin–orbit coupling, a Hubbard U or long-range dispersion forces.", "caveats": ["Its PAW files were made for PBE, and in tests two programs' LDA formation energies typically differed by 0.01 eV per atom, and by 0.02 in oxides."]}, "structure": {"origin_choice": 2, "cell": {"a": 5.751, "b": 9.453, "c": 10.485}, "sites": [["Cr", "16f", 0.125, 0.5278, 0.125], ["Si", "8a", 0.125, 0.125, 0.125], ["O", "32h", 0.0504, 0.269, 0.4504]], "relaxed_in": "LDA", "starting_structure": "a measured one from the Crystallography Open Database", "before_relaxation": {"space_group": "Fddd", "origin_choice": 2, "cell": {"a": 5.701, "b": 9.585, "c": 11.165}, "sites": [["Cr", "16f", 0.125, 0.4815, 0.125], ["Si", "8a", 0.125, 0.125, 0.125], ["O", "32h", 0.0434, 0.2696, 0.4516]]}}, "values": {"volume_Å3_per_atom": 10.18, "density_g_per_cm3": 4.57, "formation_energy_eV_per_atom": -2.201, "band_gap_eV": 1.1, "least_direct_gap_eV": 1.33, "magnetic_order": "antiferromagnetic", "net_spin_moment_μB_per_formula_unit": 0.0, "largest_atomic_spin_moment_μB": 1.24}, "measured": ["Measured at an unlisted temperature: a = 5.701 Å, b = 9.585 Å and c = 11.165 Å (Miletich et al., Physics and Chemistry of Minerals, 1999; COD 9006641). The relaxed volume is 6.6% smaller. In the measured cell, the relaxed fractional coordinates put the farthest atom 0.44 Å from its measured place."], "notes_on_the_results": {"notes": ["Relaxed Cr₂SiO₄: space group Fddd, 14 atoms in the primitive cell, 10.18 Å³ per atom, 4.57 g/cm³", "Neighbours: Cr has 1 Cr at 1.84 Å and 4 O (2 at 1.93 and 2 at 2.03 Å) [CrO₄, with angles of 80, 99, 153 and 175°]. Si has 4 O at 1.63 Å [SiO₄ tetrahedron, angles 103 to 122°]. O has 1 Si at 1.63 Å and 2 Cr at 1.93 and 2.03 Å. The shortest Cr–Si distance is 3.02 Å and Si–Si 3.81 Å.", "DFT ends in this structure from a learned potential's guess, which lay near the starting structure.", "Formation energy: −2.201 eV per atom, from bcc Cr (space group Im-3m), Si (space group Fd-3m) and O₂ molecules.", "Magnetism: antiferromagnetic, with no net moment. Spins are opposed in all of the Cr–Cr pairs at 1.84 Å. The spins form alternating (011) layers, 1.4 to 2.1 Å apart. The moments within atomic spheres, whose radii are about 0.4 of each atom's shortest bond and so grow with it, are Cr ±1.24 μB.", "This is the lowest state found from 21 collinear starts. On one structure close to the final one, rougher runs with fewer k-points give the states these energies in meV per Cr, by the share of Cr–Cr pairs that are opposed: this order (all at 1.84 Å, all at 3.04 Å and all at 4.08 Å), −116; all at 1.84 Å, 3/4 at 3.04 Å and half at 4.08 Å, −111; all at 1.84 Å, half at 3.04 Å and all at 4.08 Å, −107; all at 1.84 Å, half at 3.04 Å and none at 4.08 Å, −107; parallel (0.7 μB on Cr), 0. With each relaxed and with the full k-points, this state lies 105 meV per Cr below parallel spins. The list leaves out further states, from −96 up.", "Band gap (LDA): 1.10 eV, indirect, from a point near k = (0.54, 0, 0) to Γ. The least direct gap is 1.33 eV, at a point near k = (0.27, 0, 0). Here k is in the reciprocal axes of the conventional cell."]}, "run_times": {"this_calculation": ["LDA single point, 17 runs (14 atoms): from 5 s (128 k-points, spin-polarised, light settings) to 59 s (256 k-points, spin-polarised) on 4 vCPUs, summing to 3.8 min.", "LDA single point, 13 runs (spin-polarised): from 4 s (28 atoms, 64 k-points, light settings) to 20 s (28 atoms, 96 k-points, light settings) on 16 vCPUs, summing to 2.1 min.", "LDA relaxation, 5 runs (spin-polarised): from 8 s (14 atoms, 256 k-points, 7 steps) to 18 s (14 atoms, 160 k-points, 15 steps) on 16 vCPUs, summing to 62 s.", "LDA single point with band energies (14 atoms, 256 k-points, bands at 72 k-points, spin-polarised): 16 s on 16 vCPUs (Intel Xeon).", "LDA single point with band energies (14 atoms, 256 k-points, bands at 18 k-points, spin-polarised): 31 s on 4 vCPUs (Intel Xeon).", "Together these used 72 vCPU-minutes."]}}